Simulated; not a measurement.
{"formula": "Ta5As4", "space_group": "I4/m", "property": "phonon-limited electrical resistivity", "method": {"name": "Harmonic phonons and their coupling to the electrons by linear response in r²SCAN, without spin–orbit coupling, and then the Boltzmann equation, whose result our own script scales to the converged plasma energy", "program": "dft", "known_error": "In our tests it gave 0.35 to 1.6 times the measured resistivities of 37 compounds, and typically 0.85 times."}, "notes": ["The mesh of phonons stands for a supercell 17 Å wide. The electrons' smearing of 0.4 eV, with which the phonons were calculated, can hide a weak charge-density wave. For the sums over the Fermi surface, the phonons and their coupling were interpolated onto a much denser mesh.", "The resistivity that is given without an axis is the inverse of the conductivity's mean over directions, the mean free path is a mean too, and the plasma energy a root mean square.", "Spin–orbit coupling is left out, which may matter with Ta.", "In our tests on 20 superconductors, λ in r²SCAN was typically 1.5 times the value inferred from experiment."], "structure": {"cell": {"a": 9.837, "c": 3.446}, "sites": [["Ta", "2a", 0, 0, 0], ["Ta", "8h", 0.3054, 0.3686, 0], ["As", "8h", 0.0526, 0.2826, 0]], "relaxed_in": "r²SCAN", "starting_structure": "a measured one from the Crystallography Open Database"}, "values": {"resistivity_300K_microohm_cm": 48, "resistivity_by_axis_300K_microohm_cm": {"a": 70, "c": 29}, "resistivity_rise_300K_percent_per_K": 0.36, "resistivity_77K_microohm_cm": 7.3, "resistivity_of_8nm_wire_along_best_of_three_axes_300K_microohm_cm": 48, "current_weighted_mean_free_path_300K_nm": 6.8, "drude_lifetime_300K_fs": 15, "electronic_thermal_conductivity_by_wiedemann_franz_300K_W_per_m_K": 15, "plasma_energy_eV": 2.6, "plasma_energy_by_axis_eV": {"a": 2.2, "c": 3.3}, "root_mean_square_fermi_speed_1e6_m_per_s": 0.4, "states_of_both_spins_at_fermi_level_per_eV_per_atom": 0.3, "electron_phonon_coupling_lambda": 0.31, "transport_electron_phonon_coupling": 0.3, "phonon_energy_below_which_half_of_the_transport_coupling_lies_meV": 16, "phonon_energy_below_which_half_of_the_resistivity_at_77K_lies_meV": 15}, "ground_state": {"method": "r²SCAN", "program": "dft", "energy_above_hull_meV_per_atom": 0, "magnetic_order": "none"}, "notes_on_the_results": {"notes": ["In μΩ cm, the resistivity is 1207 times the transport coupling, λ_tr, over the square of the plasma energy in eV, times 0.96 for how fully 300 K excites the phonons, and times 0.94 for the rest: the current favours the states that scatter least, and the bands change within kT of the Fermi level. The rise with temperature and the value at 77 K are by Ziman's formula, which at 77 K lay 10 to 80% above the full Boltzmann equation in our tests.", "The wire is a square one along c, the best of three directions at right angles, whose walls scatter every electron diffusely. Wires in other directions may differ: in our two tests on cubic metals, they gave up to 7% more in NiAl, and about twice as much in ReO₃.", "The mean free path isn't scaled to the converged plasma energy, and its convergence with the mesh for the Fermi surface wasn't checked. With an eighth of the points on the mesh for the Fermi surface, the resistivity comes out 2% lower, and changes by up to 3% along single directions, and the wire's differs by 8%. The full mesh's density of states is within 3% of the converged one. The phonons' own mesh wasn't refined."]}, "run_times": {"this_property": ["r²SCAN single point, 2 runs (9 atoms): 6 s (81 k-points) and 19 s (625 k-points) on 4 vCPUs.", "r²SCAN relaxation (9 atoms, 324 k-points, 2 steps): 6 s on 16 vCPUs (Intel Xeon 6975P-C).", "r²SCAN DFPT electron–phonon coupling with its ground state, Boltzmann resistivity and Eliashberg equations (9 atoms, 192 k-points, 24-point q-mesh, 3,000-point fine k- and q-mesh): 2.6 h on 60 vCPUs (AMD EPYC).", "Together these used 157 vCPU-hours."]}}